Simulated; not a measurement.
{"formula": "NbMn4Ru", "space_group": "F-43m", "property": "magnetic ordering temperature, exchange couplings and magnons", "method": {"name": "r²SCAN linear response, with a classical Monte Carlo", "program": "The DFT code and UppASD 6.0.2"}, "notes": ["The spins are turned slightly, with all the electrons free to relax, and the energy is mapped on E = −Σ J e·e over pairs of unit vectors, so a positive J favours parallel spins.", "The model leaves out anisotropy, which can hold a collinear order against a small gain.", "The Curie–Weiss temperature is much rougher than an ordering temperature, and can have the wrong sign where couplings compete.", "A coupling's neighbours are the number of such pairs that an atom of its first site has, on average.", "The remaining notes are on the crystal's structure and ground state.", "r²SCAN can give a metal moments that are too large, or that the real one lacks, and can choose the wrong order."], "caution": "Some of these results are doubtful; see the notes after them.", "values": {"neel_temperature_K": null, "mean_field_temperature_K": null, "curie_weiss_temperature_K": -2200, "model_keeps_the_order": false, "magnon_bandwidth_meV": null, "mean_spins_with_what_they_induce_μB": {"Mn": 2.63}, "chief_couplings": [{"pair": "Mn–Mn", "distance_Å": 2.41, "neighbours": 1, "spins": "parallel", "J_meV": -290.3}, {"pair": "Mn–Mn", "distance_Å": 2.41, "neighbours": 2, "spins": "opposed", "J_meV": -32.4}, {"pair": "Mn–Mn", "distance_Å": 2.43, "neighbours": 1, "spins": "parallel", "J_meV": -197.4}, {"pair": "Mn–Mn", "distance_Å": 2.43, "neighbours": 2, "spins": "opposed", "J_meV": 15.8}, {"pair": "Mn–Mn", "distance_Å": 4.19, "neighbours": 4, "spins": "opposed", "J_meV": -21.5}, {"pair": "Mn–Mn", "distance_Å": 4.19, "neighbours": 4, "spins": "opposed", "J_meV": -16.0}, {"pair": "Mn–Mn", "distance_Å": 4.19, "neighbours": 4, "spins": "parallel", "J_meV": 1.9}, {"pair": "Mn–Mn", "distance_Å": 4.84, "neighbours": 12, "spins": "parallel", "J_meV": {"from": -3.0, "to": 58.1}}, {"pair": "Mn–Mn", "distance_Å": 5.41, "neighbours": 2, "spins": "parallel", "J_meV": -17.1}, {"pair": "Mn–Mn", "distance_Å": 5.41, "neighbours": 6, "spins": "opposed", "J_meV": -9.3}, {"pair": "Mn–Mn", "distance_Å": 5.41, "neighbours": 4, "spins": "half opposed", "J_meV": 0.8}, {"pair": "Mn–Mn", "distance_Å": 6.4, "neighbours": 24, "spins": "67% opposed", "J_meV": {"from": -10.0, "to": 4.6}}]}, "structure": {"cell": {"a": 6.843}, "sites": [["Nb", "4a", 0, 0, 0], ["Mn", "16e", 0.6246, 0.6246, 0.6246], ["Ru", "4c", 0.25, 0.25, 0.25]], "relaxed_in": "r²SCAN", "starting_structure": "a calculated one from the Alexandria database"}, "ground_state": {"method": "r²SCAN", "program": "dft", "energy_above_hull_meV_per_atom": 150, "magnetic_order": "antiferromagnetic"}, "notes_on_the_results": {"notes": ["With all its spins parallel, the crystal lies 215 meV per spin above this order in r²SCAN, which is far less than in the model. So its spins don't follow the model, and none of these values can be relied on.", "In this calculation it is a metal.", "All of one atom's couplings add up to: Mn −218 meV. In such a sum each counts as positive where it favours this order. The model fades them out between 12 and 24 Å, and each sum is of the faded ones, though the chief couplings are given whole. Pairs that the crystal's symmetry relates have different couplings in this order, which no Heisenberg model on a rigid lattice would give. One cause may be that the order strains the cell, so that the pairs' lengths differ from those listed by up to 0.10 Å. The couplings are therefore averaged, and then add up to: Mn +441 meV. In the model, parallel spins lie 505 meV per spin above this order, with the structure held.", "In the model this order is stable against every small turn, so no spiral, canting or other order lies lower. That is for the averaged couplings. With those that were calculated, a small turn lowers this order's energy markedly, so a canted state or another order may lie lower.", "In a classical Monte Carlo (UppASD) it orders at 1220 K, against 1710 K in mean field. Couplings that oppose this order cancel 47% of those that favour it. The Monte Carlo's figure is sensitive to errors in that share.", "Magnons, by UppASD's linear spin-wave theory without anisotropy: their band is 521 meV wide, and a softer mode lies below the long waves, so no speed is given for them. The higher magnons would be broadened by the electrons' spin flips.", "Since the couplings that were calculated leave this order far from stable, neither its ordering temperatures nor its magnons count as values.", "The response is on a k-mesh of 1,000 points, with a smearing of 0.1 eV.", "A metal's distant couplings converge slowly. In our test on 142 metals of up to 16 atoms, by the force theorem, a k-mesh 1.5 times as fine, with the couplings faded out by 36 Å, changed the mean-field temperature by a median 1%. It changed those stiffnesses and magnon speeds that we would give as values by a median 3%, and one in ten by over 14%, and it reversed the order's stability against small turns in 9 of the metals.", "The remaining notes are on the crystal's structure and ground state.", "Another structure of this formula, one from our own calculations in space group P-6m2, lies 28 meV per atom below the crystal.", "In its magnetic order, a distortion strains the crystal by up to 2.1%, which is averaged out in the structure that is given."]}, "run_times": {"this_property": ["r²SCAN single point (6 atoms, 192 k-points, spin-polarised, light settings): 11 s on 4 vCPUs (AMD EPYC).", "r²SCAN single point with exchange couplings (6 atoms, 10×10×10 k-mesh, spin-polarised): 17 min on 16 vCPUs (Intel Xeon).", "UppASD, classical Heisenberg Monte Carlo temperature scan with the model's ground state and spin waves (4 spins and 5,696 couplings per cell, supercells of some thousands of spins): 11 min on 4 vCPUs (AMD EPYC).", "Together these used 5.2 vCPU-hours."]}}